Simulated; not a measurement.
{"formula": "Zn3TeO6", "space_group": "C2/c", "property": "effective masses", "method": {"name": "r²SCAN without spin–orbit coupling or phonons, as the bare bands' conductivity masses, averaged over each edge's carriers at 300 K", "program": "The DFT code and BoltzTraP2 26.3.1", "known_error": "We have no test on bands as narrow as its holes', whose masses depend strongly on the functional, and whose real carriers often hop as small polarons, while in our tests the electrons' masses of 12 semiconductors were 8% off HSE06's."}, "notes": ["A carrier's mass is the harmonic mean over directions.", "The distance to the next band is the least at one k-point, among the states within 0.1 eV of the edge.", "A density-of-states mass gives the effective density of states at 300 K, and can lie under the conductivity mass where a band isn't parabolic.", "Coordinates of k are in the reciprocal axes of the conventional cell.", "The remaining notes are on the crystal's structure and ground state.", "A real form can lie above another if it is made at high pressure or temperature. DFT can also misrank two forms, as r²SCAN puts rutile above anatase, and hcp Co above bcc.", "The gap of an oxide of Zn, Cd, In or tetravalent Sn in r²SCAN is often half the real one."], "caution": "The crystal's structure or ground state is in some doubt; see the notes after the results.", "values": {"electron_mass_mₑ": 0.27, "electron_masses_by_direction_mₑ": {"along b": 0.26, "across that direction": 0.27}, "electron_density_of_states_mass_mₑ": 0.26, "effective_density_of_conduction_states_at_300_K_per_cm3": 3.4e+18, "conduction_bottom_at": "Γ", "distance_to_the_next_conduction_band_eV": 1.87, "hole_mass_mₑ": 3.2, "hole_masses_by_direction_mₑ": {"at 8° from [10−1]": 2.2, "along b": 3.5, "at 12° from [101]": 5.2}, "hole_density_of_states_mass_mₑ": 2.8, "effective_density_of_valence_states_at_300_K_per_cm3": 1.2e+20, "valence_top_at": "zone-boundary point k = (1, 0, 0)", "distance_to_the_next_valence_band_eV": 0.01}, "structure": {"cell": {"a": 14.878, "b": 8.848, "c": 10.352, "beta": 93.03}, "sites": [["Zn", "4e", 0, 0.2006, 0.25], ["Zn", "8f", 0.0263, 0.3498, 0.5507], ["Zn", "8f", 0.1367, 0.1383, 0.7575], ["Zn", "8f", 0.1626, 0.2652, 0.0576], ["Zn", "8f", 0.2036, 0.1384, 0.4265], ["Te", "4a", 0, 0, 0], ["Te", "8f", 0.1641, 0.4978, 0.3039], ["O", "8f", 0.0708, 0.0215, 0.1583], ["O", "8f", 0.0715, 0.1603, 0.9288], ["O", "8f", 0.0733, 0.1639, 0.4396], ["O", "8f", 0.0729, 0.4978, 0.9277], ["O", "8f", 0.1004, 0.343, 0.2035], ["O", "8f", 0.1094, 0.3423, 0.7], ["O", "8f", 0.2249, 0.3456, 0.9031], ["O", "8f", 0.2368, 0.3493, 0.3985], ["O", "8f", 0.2421, 0.0194, 0.8202]], "relaxed_in": "r²SCAN", "starting_structure": "a measured one from the Crystallography Open Database"}, "ground_state": {"method": "r²SCAN", "program": "dft", "energy_above_hull_meV_per_atom": 6, "magnetic_order": "none"}, "notes_on_the_results": {"notes": ["The remaining notes are on the crystal's structure and ground state.", "The crystal lies 6 meV per atom above another structure of this formula, one built by analogy with a form of Zn₂CoTeO₆, in space group C2/c too but with its atoms arranged differently."]}, "run_times": {"this_property": ["r²SCAN single point with band energies, 6 runs (60 atoms, 18 k-points): from 27 s (bands at 28 k-points) to 3.5 min (bands at 320 k-points) on 16 vCPUs (AMD EPYC), summing to 13 min.", "BoltzTraP2, band interpolation and Boltzmann transport (60 atoms, 12 bands, 503 irreducible k-points): 14 s on 4 vCPUs (AMD EPYC).", "Together these used 3.5 vCPU-hours."]}}